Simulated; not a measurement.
{"formula": "Cu2Se", "space_group": "P42_12", "property": "relaxed structure and formation energy", "method": {"name": "r²SCAN", "program": "dft", "known_error": "On layered and molecular crystals in our tests, it missed measured formation enthalpies by 0.09 eV per atom on average, and without dispersion forces made volumes 4% too large. Its competing phases and elements may have used any of our builds. Put on one zero, their energies agreed within 0.13 meV per atom in nine of ten, but about one magnetic run in fifty ended in another state."}, "notes": ["The hull is built from a list of measured and predicted phases of these elements, in the same method. Most of those were relaxed by a learned potential and then loosely by DFT, which in a few left the potential's cell as it was.", "In our tests the cohesive energies of 22 transition metals missed by 0.4 eV per atom on average, and a compound carries its elements' errors in proportion.", "The formation energy is relative to fcc Cu and trigonal Se.", "r²SCAN puts Cu's and Ag's filled d levels too high, so such a compound's gap is typically 0.6 to 1.1 eV too narrow, and can close."], "caution": "Some of these results are doubtful; see the notes after them.", "structure": {"cell": {"a": 4.944, "c": 4.665}, "sites": [["Cu", "4e", 0.1848, 0.1848, 0], ["Se", "2c", 0, 0.5, 0.3171]], "relaxed_in": "r²SCAN", "before_relaxation": {"source": "a calculated one from the Open Quantum Materials Database", "space_group": "P2_1", "cell": {"a": 4.31, "b": 5.101, "c": 5.062, "beta": 94.66}, "sites": [["Cu", "2a", 0.0056, 0, 0.4415], ["Cu", "2a", 0.0377, 0.1424, 0.9464], ["Se", "2a", 0.339, 0.8035, 0.7722]]}}, "values": {"formation_energy_eV_per_atom": -0.121, "energy_above_hull_meV_per_atom": 39, "cohesive_energy_eV_per_atom": 3.56, "band_gap_eV": 0.0, "states_at_fermi_level_per_eV_per_atom": 0.015, "unenhanced_sommerfeld_coefficient_mJ_per_K2_per_mol_of_atoms": 0.03, "density_g_per_cm3": 6.0, "volume_Å3_per_atom": 19.01, "magnetic_order": "none", "dimensions_of_bonding": 2, "is_polar": false, "nearest_neighbours_Å": {"Cu–Se": 2.33}, "neighbours": {"Cu": "2 Se at 2.33 Å and 5 Cu (4 at 2.55 and 1 at 2.58 Å)", "Se": "4 Cu at 2.33 Å"}, "lowest_mixture_of_other_formulas": [{"formula": "Cu3Se2", "space_group": "P-42_1m", "share_of_atoms": 0.833, "formation_energy_eV_per_atom": -0.191, "structure_is_from": "the Materials Project"}, {"formula": "Cu", "share_of_atoms": 0.167}], "energy_above_that_mixture_meV_per_atom": 39}, "measured": ["Measured on Cu2Se (phase not stated): band gap 1.4 eV.", "Measured on Cu2Se (phase not stated): band gap 1.2 eV (298 K, direct).", "Measured on Cu2Se (phase not stated): cohesive energy 3.34 eV per atom (heats of formation).", "Measured on Cu2Se (monoclinic): density 6.84 g/cm³.", "Measured on Cu2Se (cubic, Fm-3m): density 6.749 g/cm³ (303 K).", "Measured on Cu2Se (cubic, Fm-3m): density 6.71 g/cm³.", "Measured on Cu2Se (α): formation enthalpy -59.3 kJ/mol (298.15 K, direct synthesis calorimetry).", "Measured on Cu2Se (phase not stated): formation enthalpy -59.4 kJ/mol (298 K).", "Measured on Cu2Se (F-43m): volume 16.60 Å³/atom (diffraction)."], "notes_on_the_results": {"notes": ["DFT reaches this structure both by itself and after a learned potential has taken the relaxation's first steps. No distortion of lower symmetry was looked for, except any that an order of spins or orbitals brings, so the crystal may be unstable against one.", "The states at the Fermi level are averaged over about 0.1 eV. The mesh of k-points doesn't resolve so few, so they and the Sommerfeld coefficient are only rough.", "The crystal's relaxation began in space group P2_1 with 6 atoms in the primitive cell, and ended within 0.03 Å of the higher symmetry of space group P42_12.", "The strongest bonds, judged by their lengths, form layers, and the shortest contact between those is Cu–Se at 3.66 Å.", "Another structure of this formula, one from the Materials Project in space group P4_32_12, lies 25 meV per atom above the crystal.", "No lower state came from starting with parallel spins.", "It has no gap, as the valence and conduction bands overlap, by at least 0.31 eV."]}, "run_times": {"relaxation_and_ground_state": ["The learned potential PET-MAD, first guess at the structure, which DFT may not use (6 atoms): 14 s on 4 vCPUs (AMD EPYC).", "r²SCAN single point, 5 runs (6 atoms): from 8 s (288 k-points, light settings) to 18 s (90 k-points, spin-polarised) on 4 vCPUs (Intel Xeon), summing to 74 s.", "r²SCAN relaxation, 2 runs (6 atoms): 9 s (768 k-points, 5 steps) and 14 s (320 k-points, 8 steps) on 16 vCPUs (AMD EPYC).", "r²SCAN relaxation, 3 runs (6 atoms): from 36 s (320 k-points, 5 steps) to 53 s (128 k-points, 6 steps) on 4 vCPUs (Intel Xeon), summing to 2.1 min.", "r²SCAN single point with band energies, 3 runs (6 atoms, 384 k-points): from 12 s (bands at 6 k-points) to 29 s (bands at 193 k-points) on 4 vCPUs (Intel Xeon), summing to 54 s.", "r²SCAN single point with band energies (6 atoms, 384 k-points, bands at 595 k-points): 10 s on 16 vCPUs (AMD EPYC).", "Together these used 27 vCPU-minutes."]}}